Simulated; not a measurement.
{"formula": "Li3CdGa", "space_group": "P2_1/m", "property": "Bader charges", "method": {"name": "r²SCAN, with Bader's analysis of the density", "program": "our DFT code", "known_error": "In our tests on over 100 crystals, our DFT code's and VASP's mean charges of an element differed by 0.01 e in the median, and by about 0.3 e at most, in perchlorates, where our DFT code's match a calculation with all the electrons."}, "notes": ["A Bader charge is not an oxidation state: in a salt it's usually smaller, and in an alloy it also counts how the atoms share the space.", "Our own script averages the atoms' charges, and gives any maximum of the density on a bond between two like atoms of a non-metal or metalloid to those atoms.", "Electrons between the atoms, as in an electride, count as an atom's unless the density has a maximum there."], "values": {"mean_charges_e": {"Li": 0.85, "Cd": -1.22, "Ga": -1.32}, "mean_basin_volumes_Å3": {"Li": 3.9, "Cd": 36.8, "Ga": 34.6}}, "structure": {"cell": {"a": 5.449, "b": 4.436, "c": 7.015, "beta": 100.99}, "sites": [["Li", "2e", 0.0455, 0.25, 0.3325], ["Li", "2e", 0.2425, 0.25, 0.7485], ["Li", "2e", 0.4358, 0.25, 0.1424], ["Cd", "2e", 0.6593, 0.25, 0.5591], ["Ga", "2e", 0.864, 0.25, 0.9535]], "relaxed_in": "r²SCAN", "starting_structure": "a calculated one from the Alexandria database"}, "ground_state": {"method": "r²SCAN", "program": "our DFT code", "energy_above_hull_meV_per_atom": 12, "magnetic_order": "none"}, "run_times": {"this_property": ["Our DFT code, r²SCAN single point with Bader charges (10 atoms, 540 k-points): 12 s on 16 vCPUs (Intel Xeon)."]}}